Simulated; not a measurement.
{"material": "amorphous SiO₂/largely crystalline HfO₂ with an oxide layer of 50% Lu and 50% Pm", "family": "dipole layers between amorphous silica and largely crystalline hafnia", "design": {"dopant": "Lu", "codopant": "Pm", "share": 50}, "added_cations_1e14_per_cm2": {"Lu": 3.63, "Pm": 3.63}, "method": "Learned potentials made this structure. NEP89 quenched the two films, and PET-MAD relaxed them, and then, with every mass set to 25 u, melted the middle of the stack at 5000 K, held it at 3200 K for 4.5 ps, cooled it to 1400 K in 9 ps and then to 100 K, and relaxed it. r²SCAN in our DFT code at 500 eV (PAW, Γ point, dipole correction) then relaxed it for up to 12 steps, towards 0.12 eV/Å. Atoms tagged 0 stayed where the potentials put them, and those tagged 2 moved as one body. The undoped stacks' and crystalline oxides' values were calculated beforehand in our DFT code, with the same PAW files. A threshold shift is the vacuum step of a blank, which is the same stack with a layer of HfO₂, less this stack's. The learned potential is poor for open 4f shells, so it melted La in place of Pm, and only the DFT relaxation tells the two apart. There Pm is trivalent, with its 4f electrons held in the core, so their levels are left out of the gap.", "check_against_measurements": "This method missed its check: for six elements, differences between mean shifts were 0.32 V off, where 0.25 was allowed and predicting no change gives 0.44. That supports a large change's direction, and not its size. The other quantities are unchecked. No measured shift was compared for Lu. No measured shift was compared for Pm.", "limits": "There is no silicon channel, gate metal or fixed charge, and the layer was put at the interface by hand. The potentials have no explicit long-range electrostatics. PET-MAD's energies favour large dipoles more than r²SCAN's do, so it probably exaggerates differences between layers. The slab's free faces can set its gap. The melt's height is fixed by an assumed volume for each oxide, which the added thickness mostly repeats.", "note": "This is one small glass. Its step scatters from glass to glass by 0.6 to 1.2 V, depending on the layer, so only the mean of many is a prediction. A state's shares are as our DFT code divides it among the atoms, and another division would give other shares.", "caution": "Some of these results are doubtful; see the notes after them.", "zero_of_the_shifts": "The blank only adds HfO₂ to HfO₂, which should shift nothing, yet its vacuum step lies 0.26 ± 0.05 V from that of the stack with no layer, for an unknown cause. So the zero of these shifts is unsure by about that much, and those from the blank were mostly more negative than the measured ones.", "threshold_shift_of_all_cells_V": {"mean": -0.48, "standard_error": 0.073, "cells": 127, "mean_from_the_stack_with_no_layer": -0.215}, "r2SCAN": {"vacuum_step_hafnia_less_silica_eV": -1.647, "slab_gap_eV": 4.041, "highest_filled_state_shares": {"O": 0.78, "Si": 0.0, "Hf": 0.01, "Lu": 0.21, "Pm": 0.0}, "lowest_empty_state_shares": {"O": 0.41, "Si": 0.0, "Hf": 0.58, "Lu": 0.0, "Pm": 0.01}, "threshold_shift_V": 0.417, "largest_force_left_eV_per_angstrom": 0.966, "dopants": {"Lu": {"effective_coordination_number": 4.8, "oxygen_bond_angstrom": 2.144, "share_of_its_oxygens_on_Si": 0.5, "share_of_its_oxygens_on_Hf": 0.5}, "Pm": {"effective_coordination_number": 5.1, "oxygen_bond_angstrom": 2.337, "share_of_its_oxygens_on_Si": 0.33, "share_of_its_oxygens_on_Hf": 0.67}}, "Si_O_Si_bridges": 42, "oxygens_on_one_Si": 12, "O_O_bonds": 0}, "structure_from_the_learned_potentials": {"cell_angstrom": [10.5, 10.5, 29.0], "elements": "O Si O O Si Si O O O O O Si O Si O Si O O Si O O O O Si Si O Si O Si O Si O O O Si Si O O Si O O O Si O Si O Si Si Si O O O Si Si O O O Si O O O O O O O Si O O O O O O O O O Hf Hf O O O O O O O O Hf O O O O O O O Hf O O O O O O Hf Hf O O O O Hf O Hf Hf O O O Hf Hf O O O O Hf O O O Hf O Hf O O O Hf Hf Hf O Hf O Hf O Hf Hf Hf Hf O O Hf Lu Pm Pm Pm O O O O O O O O Lu Lu Pm O O O Lu O", "tags": "10000011001001100010110110111100101010111001000100110000111000100000101021221112222212211222121221111221111112211112122111212222222222111122111111111111111111111111", "positions_angstrom": [[8.283, 9.504, 9.69], [5.124, 1.172, 6.272], [5.323, 3.706, 8.61], [8.865, 1.651, 5.975], [7.66, 2.62, 6.494], [10.136, 1.412, 6.945], [5.854, 1.381, 12.849], [2.015, 9.896, 10.724], [8.237, 4.099, 6.241], [4.528, 6.225, 8.616], [4.592, 6.021, 14.517], [8.641, 9.618, 8.102], [7.549, 8.554, 5.25], [2.067, 10.387, 12.299], [1.767, 2.219, 9.805], [0.167, 6.698, 8.636], [8.772, 8.165, 7.4], [3.753, 8.69, 9.077], [3.104, 10.133, 9.502], [9.89, 0.076, 7.823], [9.694, 2.081, 10.638], [4.333, 0.441, 10.243], [0.75, 8.021, 7.84], [9.019, 6.308, 11.343], [6.176, 5.547, 14.531], [2.434, 0.303, 8.135], [7.221, 8.719, 10.668], [8.088, 7.685, 11.572], [2.146, 3.602, 10.669], [3.29, 4.475, 9.981], [5.025, 7.752, 8.66], [9.002, 6.321, 5.431], [6.266, 2.035, 10.382], [10.246, 2.674, 7.973], [10.073, 1.991, 12.25], [6.013, 2.256, 8.807], [1.347, 5.254, 14.342], [3.163, 4.462, 7.212], [0.216, 2.761, 9.552], [2.619, 3.43, 12.155], [6.308, 9.72, 11.644], [3.552, 1.296, 5.891], [1.809, 5.321, 6.91], [0.886, 1.065, 12.441], [9.44, 5.14, 6.46], [1.423, 5.681, 8.463], [2.34, 0.419, 6.526], [10.43, 4.893, 13.699], [8.935, 7.883, 5.791], [7.305, 10.165, 7.377], [6.205, 4.092, 13.754], [10.413, 3.401, 13.012], [4.047, 4.688, 8.604], [1.264, 8.144, 6.29], [5.156, 1.198, 7.91], [0.493, 4.634, 6.19], [6.197, 7.886, 9.748], [5.087, 0.455, 11.721], [0.604, 4.172, 10.331], [9.471, 5.82, 7.937], [0.996, 1.225, 6.12], [10.416, 8.448, 5.387], [9.924, 6.106, 12.726], [2.024, 6.709, 6.044], [6.22, 2.295, 5.782], [6.49, 9.203, 6.329], [7.465, 2.416, 8.098], [5.609, 8.139, 7.184], [10.074, 6.851, 10.147], [2.268, 9.375, 6.003], [8.14, 4.958, 11.218], [5.518, 10.246, 5.594], [4.399, 5.005, 23.7], [2.963, 5.047, 19.935], [6.884, 10.254, 21.932], [8.359, 3.255, 23.319], [9.324, 6.754, 19.626], [5.359, 6.858, 18.056], [6.971, 1.492, 16.066], [1.634, 3.251, 21.934], [4.401, 8.503, 23.697], [6.881, 3.256, 21.937], [9.606, 3.263, 21.732], [4.402, 1.504, 23.697], [0.05, 6.46, 18.024], [5.769, 5.005, 22.227], [4.359, 10.256, 21.74], [3.019, 1.29, 19.394], [8.172, 5.002, 19.786], [1.634, 6.751, 21.936], [1.959, 1.499, 23.747], [9.654, 1.507, 23.686], [0.271, 1.643, 20.036], [0.52, 5.002, 22.219], [0.42, 10.326, 18.233], [7.213, 8.506, 23.748], [1.958, 4.999, 23.749], [2.721, 6.552, 17.851], [3.636, 2.992, 15.204], [5.515, 1.563, 20.05], [1.376, 1.671, 18.22], [0.523, 8.5, 22.216], [4.355, 6.757, 21.741], [5.477, 4.963, 19.94], [0.22, 8.404, 20.041], [1.591, 9.47, 13.556], [6.824, 1.434, 18.326], [1.02, 1.416, 16.228], [6.789, 8.595, 18.26], [0.524, 1.501, 22.216], [7.214, 1.504, 23.747], [2.64, 3.362, 18.096], [8.239, 1.508, 19.818], [9.442, 10.218, 19.602], [4.101, 3.236, 19.556], [1.959, 8.503, 23.747], [8.242, 8.501, 19.758], [6.883, 6.754, 21.937], [1.636, 10.252, 21.931], [1.51, 5.005, 18.502], [8.042, 10.286, 18.033], [6.569, 8.606, 16.208], [9.652, 5.007, 23.693], [9.302, 3.266, 19.636], [9.654, 8.503, 23.688], [8.36, 6.753, 23.32], [4.354, 3.26, 21.742], [9.606, 6.756, 21.732], [7.212, 5.004, 23.75], [3.104, 3.25, 23.326], [8.36, 10.253, 23.317], [5.771, 1.504, 22.225], [9.61, 10.255, 21.732], [3.106, 10.251, 23.323], [7.902, 6.74, 17.968], [6.722, 5.01, 18.29], [3.035, 8.612, 19.409], [4.044, 6.802, 19.589], [3.106, 6.75, 23.326], [5.772, 8.505, 22.225], [4.221, 10.203, 19.686], [0.24, 4.961, 20.11], [0.093, 3.331, 18.003], [0.861, 10.022, 15.34], [7.175, 3.13, 11.947], [7.329, 10.458, 14.285], [8.852, 6.91, 15.775], [4.266, 7.804, 16.089], [2.527, 9.238, 16.414], [5.417, 3.184, 17.967], [6.458, 5.028, 16.137], [7.958, 3.251, 17.947], [3.679, 0.125, 12.606], [9.399, 4.705, 14.978], [5.438, 10.275, 18.109], [9.453, 0.262, 14.969], [3.16, 4.396, 13.88], [1.293, 8.319, 18.002], [9.419, 2.496, 15.862], [10.493, 8.439, 16.119], [7.196, 6.696, 14.178], [8.59, 1.688, 12.877], [5.533, 3.035, 15.714], [5.527, 8.484, 20.076]]}, "structure_after_r2SCAN": {"cell_angstrom": [10.5, 10.5, 29.0], "elements": "O Si O O Si Si O O O O O Si O Si O Si O O Si O O O O Si Si O Si O Si O Si O O O Si Si O O Si O O O Si O Si O Si Si Si O O O Si Si O O O Si O O O O O O O Si O O O O O O O O O Hf Hf O O O O O O O O Hf O O O O O O O Hf O O O O O O Hf Hf O O O O Hf O Hf Hf O O O Hf Hf O O O O Hf O O O Hf O Hf O O O Hf Hf Hf O Hf O Hf O Hf Hf Hf Hf O O Hf Lu Pm Pm Pm O O O O O O O O Lu Lu Pm O O O Lu O", "tags": "10000011001001100010110110111100101010111001000100110000111000100000101021221112222212211222121221111221111112211112122111212222222222111122111111111111111111111111", "positions_angstrom": [[8.259, 9.51, 9.694], [5.124, 1.172, 6.272], [5.323, 3.706, 8.61], [8.865, 1.651, 5.975], [7.66, 2.62, 6.494], [10.136, 1.412, 6.945], [5.597, 1.128, 12.937], [1.884, 9.785, 10.542], [8.237, 4.099, 6.241], [4.528, 6.225, 8.616], [4.358, 5.85, 14.081], [8.641, 9.618, 8.102], [7.549, 8.554, 5.25], [1.88, 10.078, 12.134], [1.757, 2.122, 9.717], [0.167, 6.698, 8.636], [8.772, 8.165, 7.4], [3.753, 8.69, 9.077], [3.068, 10.111, 9.463], [9.89, 0.076, 7.823], [9.681, 1.98, 10.566], [4.236, 0.437, 10.294], [0.75, 8.021, 7.84], [9.037, 6.317, 11.288], [5.915, 5.285, 14.079], [2.434, 0.303, 8.135], [7.215, 8.682, 10.645], [8.107, 7.685, 11.564], [2.158, 3.486, 10.564], [3.257, 4.458, 9.951], [5.025, 7.752, 8.66], [9.002, 6.321, 5.431], [6.298, 1.987, 10.35], [10.246, 2.674, 7.973], [10.087, 1.89, 12.167], [6.013, 2.256, 8.807], [1.091, 5.073, 14.435], [3.163, 4.462, 7.212], [0.221, 2.698, 9.522], [2.67, 3.178, 12.003], [6.206, 9.586, 11.649], [3.552, 1.296, 5.891], [1.809, 5.321, 6.91], [0.76, 0.795, 12.396], [9.44, 5.14, 6.46], [1.423, 5.681, 8.463], [2.34, 0.419, 6.526], [10.326, 4.647, 13.555], [8.935, 7.883, 5.791], [7.305, 10.165, 7.377], [5.909, 3.939, 13.13], [10.686, 3.307, 12.732], [4.047, 4.688, 8.604], [1.264, 8.144, 6.29], [5.156, 1.198, 7.91], [0.493, 4.634, 6.19], [6.215, 7.84, 9.727], [4.884, 0.23, 11.785], [0.622, 4.105, 10.259], [9.471, 5.82, 7.937], [0.996, 1.225, 6.12], [10.416, 8.448, 5.387], [9.851, 5.979, 12.702], [2.024, 6.709, 6.044], [6.22, 2.295, 5.782], [6.49, 9.203, 6.329], [7.465, 2.416, 8.098], [5.609, 8.139, 7.184], [10.115, 6.884, 10.153], [2.268, 9.375, 6.003], [8.184, 4.991, 10.99], [5.518, 10.246, 5.594], [4.016, 4.533, 23.019], [2.571, 4.58, 19.245], [6.5, 9.782, 21.251], [7.975, 2.782, 22.638], [8.928, 6.269, 18.971], [4.968, 6.423, 17.376], [6.683, 1.019, 15.59], [1.25, 2.779, 21.252], [4.018, 8.031, 23.015], [6.497, 2.783, 21.255], [9.223, 2.791, 21.051], [4.018, 1.032, 23.016], [-0.361, 5.97, 17.363], [5.385, 4.533, 21.546], [3.976, 9.784, 21.058], [2.637, 0.818, 18.722], [7.79, 4.534, 19.131], [1.25, 6.279, 21.254], [1.576, 1.027, 23.066], [9.27, 1.034, 23.004], [-0.101, 1.164, 19.364], [0.137, 4.53, 21.537], [-0.018, 9.883, 17.518], [6.83, 8.033, 23.066], [1.575, 4.527, 23.067], [2.345, 6.117, 17.186], [3.399, 2.824, 14.93], [5.118, 1.076, 19.405], [1.0, 1.214, 17.548], [0.14, 8.028, 21.535], [3.972, 6.284, 21.06], [5.084, 4.524, 19.269], [-0.163, 7.944, 19.369], [1.302, 8.99, 13.152], [6.42, 0.98, 17.683], [0.596, 1.034, 15.573], [6.389, 8.111, 17.682], [0.14, 1.028, 21.534], [6.831, 1.031, 23.065], [2.261, 2.887, 17.448], [7.868, 1.041, 19.143], [9.049, 9.754, 18.924], [3.73, 2.755, 18.862], [1.576, 8.03, 23.066], [7.856, 8.017, 19.145], [6.499, 6.282, 21.256], [1.253, 9.78, 21.249], [1.144, 4.535, 17.79], [7.637, 9.768, 17.408], [6.028, 8.263, 15.598], [9.269, 4.534, 23.011], [8.944, 2.805, 18.96], [9.27, 8.031, 23.006], [7.976, 6.28, 22.639], [3.97, 2.788, 21.06], [9.223, 6.283, 21.05], [6.828, 4.532, 23.069], [2.721, 2.778, 22.644], [7.977, 9.781, 22.636], [5.388, 1.032, 21.544], [9.226, 9.783, 21.05], [2.723, 9.778, 22.642], [7.51, 6.298, 17.316], [6.345, 4.486, 17.622], [2.659, 8.124, 18.791], [3.659, 6.306, 18.921], [2.722, 6.278, 22.644], [5.388, 8.033, 21.544], [3.811, 9.74, 19.025], [-0.126, 4.49, 19.425], [-0.28, 2.86, 17.334], [0.438, 9.593, 14.859], [7.312, 3.197, 11.684], [6.938, 9.788, 14.145], [8.686, 6.327, 15.329], [3.827, 7.491, 15.622], [2.127, 8.942, 15.945], [5.095, 2.709, 17.356], [6.183, 4.52, 15.534], [7.623, 2.791, 17.303], [3.49, -0.275, 12.562], [9.12, 4.216, 14.569], [5.035, 9.803, 17.472], [9.02, -0.288, 14.501], [2.878, 4.241, 13.69], [0.903, 7.847, 17.407], [8.976, 1.975, 15.327], [10.141, 7.942, 15.567], [7.006, 6.388, 13.797], [8.632, 1.857, 12.904], [5.327, 2.496, 14.767], [5.156, 8.016, 19.415]]}, "notes_on_the_results": {"known_limit": "Where our DFT code holds a lanthanide's 4f shell in the core, it uses pslibrary's PAW files with an added f projector. That projector was set by agreement with VASP, so a repeat in VASP isn't wholly independent. "}, "run_times": ["melt and quench of 2 cells with the learned potential PET-MAD, 64 runs (164 atoms): 2,799 to 5,466 s each on 4 vCPUs (AMD EPYC, Intel Xeon).", "r²SCAN relaxation in our DFT code, 128 runs (164 atoms): 192 to 1,588 s each on 16 vCPUs (AMD EPYC, Intel Xeon).", "HSE06 single point in our DFT code, 4 runs (164 atoms): 889 to 1,066 s each on 16 vCPUs (Intel Xeon)."]}